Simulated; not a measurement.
{"formula": "HfNb2Au", "space_group": "P4mm", "property": "optical response and colour of a metal", "method": {"name": "r²SCAN", "program": "dft", "known_error": "In our tests on 21 metals, its reflectance near 633 nm missed the measured one by 4 percentage points in the median, but by 19 to 28 in copper, TiN and AuAl₂, and in an earlier test by 38 in VN."}, "notes": ["The spectrum is that of independent particles, without local fields or spin–orbit coupling. The free electrons' damping isn't calculated, but taken as 0.1 eV. The transitions between bands are smeared by 0.1 eV, and their lifetimes, which would smooth peaks and dips, are left out.", "A reflectance is a flat surface's at normal incidence, and the colour is that of its mirror reflection in daylight. They and ε are means over polarisations. The film is free-standing and has that mean ε, and the sunlight is AM1.5G. The sphere is far smaller than the wavelength, and a value for a range is a mean over photon energy.", "r²SCAN puts the filled d bands of Au too high, so any transitions from them begin too low, in a true metal by some tenths of an eV.", "The lowest plasmon is taken as the first energy at which ε₁ rises through zero with an ε₂ under 2, or under 5 if that zero is sharp. The strongest peak of energy loss can lie far higher. Over 8 eV ε₁ often grazes zero, so the plasmon can be many eV wide, and another zero could have counted. Its energy hasn't been tested against measurement."], "values": {"unscreened_plasma_energy_of_free_electrons_eV": 4.57, "least_unscreened_plasma_energy_over_polarisations_eV": 4.33, "polarisation_of_plasmon_and_onset": "none, as they are those of the mean ε", "lowest_plasmon_eV": 13.76, "interband_onset_eV": null, "reflectance_percent": {"450 nm": 51, "550 nm": 56, "633 nm": 60, "650 nm": 61}, "permittivity_at_633_nm": {"ε1": -5.9, "ε2": 23}, "interband_ε2": {"0.5 eV": 112, "0.75 eV": 72, "1 eV": 45, "1.25 eV": 34, "1.5 eV": 28, "2 eV": 22, "3 eV": 16, "5 eV": 9.9}, "plasmonic_quality_−ε1/ε2_at_633_nm": 0.25, "colour_CIELAB": {"L*": 80, "a*": 1, "b*": 4, "C*": 5}, "sunlight_absorbed_by_an_opaque_piece_percent": 37, "daylight_through_a_10_nm_film_percent": 22, "width_of_hyperbolic_range_eV": 0.0, "absorption_of_a_small_sphere_in_water_um2_per_um3": {"400 to 700 nm": 14, "700 to 1350 nm": 4.3}, "mean_interband_ε2_from_800_to_2500_nm": 53}, "structure": {"cell": {"a": 3.417, "c": 6.39}, "sites": [["Hf", "1a", 0, 0, 0], ["Nb", "1a", 0, 0, 0.4828], ["Nb", "1b", 0.5, 0.5, 0.2621], ["Au", "1b", 0.5, 0.5, 0.7485]], "relaxed_in": "r²SCAN", "starting_structure": "a calculated one from the Alexandria database"}, "ground_state": {"method": "r²SCAN", "program": "dft", "energy_above_hull_meV_per_atom": 95, "magnetic_order": "none"}, "notes_on_the_results": {"notes": ["The free electrons' plasma energy is 4.57 eV (4.7 across c and 4.3 along c). The mean ε₁ first rises through zero at 3.24 eV, but with an ε₂ of 14 that is too damped to count as a plasmon. The lowest zero that is sharp, or has little loss, is the plasmon at 13.76 eV.", "Up to 8 eV, the mean ε₂ of the transitions between bands has a local peak of 17 at 4.2 eV. It is already over 1 at 0.3 eV, the lowest energy that is looked at, so no onset is given. A clear window, in which it stays under 1 just above the plasmon, is looked for only where the plasmon lies under 5 eV.", "At 633 nm, depending on the polarisation, it reflects 58% across c and 66% along c, a contrast of 9 points by the unrounded values.", "The absorption of a small sphere of it in water has no strong, clear peak between 0.5 and 5 eV, but rises to 56 μm² per μm³ by 5 eV. The sphere's plasmon needs ε₁ near −3.5 and a small ε₂.", "From 2.76 eV to 3.80 eV, ε₁ is negative for one polarisation and positive for another, and that is the widest of several such stretches. But to count as hyperbolic it has to be larger in size than ε₂ in both, and no such range is 0.05 eV wide. Within that stretch it comes nearest at 2.88 eV, where ε is −1.5 + 17i across c and 0.92 + 15i along c."]}, "run_times": {"this_property": ["r²SCAN single point with independent-particle optics (4 atoms, 810 k-points, 405-point k-mesh for the optics, 75 bands, k·p interpolation between the k-points): 55 s on 4 vCPUs (Intel Xeon)."]}}